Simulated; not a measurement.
{"formula": "BaSn2O3", "space_group": "C2/c", "property": "spin–orbit splittings at the band edges", "method": {"name": "r²SCAN with spin–orbit coupling", "program": "dft", "known_error": "In our tests on 11 semiconductors with no atom heavier than tellurium, r²SCAN's split-off energies were typically 5% under the measured ones (in Carrier and Wei, arXiv:cond-mat/0403409), while its gaps are usually too narrow, and its spin splittings have had only one test against measurement (Sakano et al., arXiv:1205.3005)."}, "notes": ["The bands, and so the gap, were made self-consistent with spin–orbit coupling, with no atom moved.", "The crystal has an inversion, which with time reversal keeps every level twofold, so no band's spins are split.", "Coordinates of k are in the reciprocal axes of the conventional cell.", "The remaining notes are on the crystal's structure and ground state.", "The gap in r²SCAN is typically 20 to 30% too narrow, by our tests."], "structure": {"cell": {"a": 5.69, "b": 10.822, "c": 8.15, "beta": 90.79}, "sites": [["Ba", "4e", 0, 0.0126, 0.25], ["Sn", "8f", 0.0063, 0.3238, 0.5065], ["O", "4e", 0, 0.6283, 0.25], ["O", "8f", 0.1341, 0.1419, 0.5191]], "relaxed_in": "r²SCAN", "starting_structure": "a calculated one from the Open Quantum Materials Database"}, "values": {"r²SCAN_gap_without_the_coupling_eV": 1.37, "r²SCAN_gap_with_the_coupling_eV": 1.37, "valence_top_at": "near k = (0.15, 0, 0.02)", "conduction_bottom_at": "near k = (0.51, 0.46, −0.28)", "valence_spin_splitting_meV": 0, "valence_spin_splitting_coefficient_α_eV_Å": 0, "conduction_spin_splitting_meV": 0, "conduction_spin_splitting_coefficient_α_eV_Å": 0}, "ground_state": {"method": "r²SCAN", "program": "dft", "energy_above_hull_meV_per_atom": 83, "magnetic_order": "none"}, "notes_on_the_results": {"notes": ["Without the coupling, neither edge is a threefold level that lies clear of the other bands, so no split-off energy is given.", "The remaining notes are on the crystal's structure and ground state.", "The crystal's relaxation began in space group P-1 with 12 atoms in the primitive cell, and ended within 0.03 Å of the higher symmetry of space group C2/c."]}, "run_times": {"this_property": ["r²SCAN+SOC single point with band energies (12 atoms, 48 k-points, with a search for the band edges over many further k-points): 17 s on 16 vCPUs (AMD EPYC)."]}}